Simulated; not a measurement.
{"formula": "GeSb4S7", "space_group": "P2_1/m", "property": "point defect", "of": {"defect": "F on S's site", "site": ["S", "2e", 0.3926, 0.25, 0.0434]}, "method": {"name": "r²SCAN+rVV10 supercell at one k-point, searched from several starting structures in PBEsol, corrected for its size, and set against HSE06's band edges", "program": "VASP 6.6.1, with our DFT code for the band edges and the permittivity, and pydefect 0.10.1 for the correction", "known_error": "Twenty donors' levels were 0.15 eV from measured ones on average, but the seven deeper than 0.1 eV were 0.4 off and the worst 1.4; formation energies were 0.5 eV off for Schottky and Frenkel pairs, nearly all in halides, and a like calculation of neutral oxygen vacancies was 0.8 eV off."}, "notes": ["Only the nearest neighbours are listed, so longer bonds may be left out.", "The remaining notes are on the crystal's structure and ground state.", "The gap in r²SCAN+rVV10 is typically 20 to 30% too narrow, by our tests."], "caution": "Some of these results are doubtful; see the notes after them.", "values": {"host_band_gap_eV": 1.63, "stable_charges": [1, -1], "transition_levels": [{"charges": "+1/-1", "above_valence_band_eV": 1.38, "below_conduction_band_eV": 0.25}], "formation_energy_with_fermi_level_at_valence_band_top_eV": {"+1": -0.57, "-1": 2.19}, "formation_energy_with_fermi_level_in_mid_gap_eV": 0.25, "growth_for_these_energies": {"favours_the_defect": "most", "chemical_potentials_from_elements_at_0_K_eV": {"F": -3.35, "S": -0.53}, "in_equilibrium_with": ["the phases into which the crystal would decompose, in its place", "elemental Sb", "solid Sb₂S₃ from the Materials Project", "solid SbF₃ from the Materials Project"]}}, "structure": {"cell": {"a": 11.343, "b": 3.814, "c": 13.97, "beta": 104.97}, "sites": [["Ge", "2e", 0.1377, 0.25, 0.2924], ["Sb", "2e", 0.4245, 0.25, 0.8759], ["Sb", "2e", 0.555, 0.25, 0.613], ["Sb", "2e", 0.8378, 0.25, 0.0272], ["Sb", "2e", 0.8479, 0.25, 0.4515], ["S", "2e", 0.0099, 0.25, 0.6088], ["S", "2e", 0.026, 0.25, 0.8923], ["S", "2e", 0.261, 0.25, 0.4617], ["S", "2e", 0.3926, 0.25, 0.0434], ["S", "2e", 0.5409, 0.25, 0.3172], ["S", "2e", 0.7386, 0.25, 0.7524], ["S", "2e", 0.7467, 0.25, 0.1744]], "relaxed_in": "r²SCAN+rVV10", "starting_structure": "a guess, made by putting other elements into another crystal's structure, and relaxing or resizing it with learned potentials"}, "ground_state": {"method": "r²SCAN+rVV10", "program": "our DFT code", "energy_above_hull_meV_per_atom": 25, "magnetic_order": "none"}, "notes_on_the_results": {"notes": ["Charges from +1 to −1 were calculated, in a supercell of 72 atoms whose images lie 11.3 Å apart. There, at one mean-value k-point, away from Γ, VASP relaxed 14 defect structures with PBEsol, and then, with r²SCAN+rVV10, the best at each charge that the defect held. A relaxation stops, often at its first step in the second functional, once it is predicted to gain under 4 meV more in the first or 8 meV in the second, and that gain is counted. One that runs out of steps may have up to 50 meV left. The size correction (after Kumagai and Oba) uses a static permittivity of 11 to 90 by axis. Of three sites it is on the one that is lowest at a charge of +1, by 0.16 and 0.25 eV in PBEsol. Its other charges were started only there, and on another site its levels may differ. Of the seven sites that S has, only three were calculated.", "Aligned by the mean electrostatic potential, HSE06's valence-band top lies 0.25 eV below r²SCAN+rVV10's, and its conduction-band bottom 0.16 eV above r²SCAN+rVV10's, whose gap is 1.22 eV with the supercell's settings. These values leave out spin–orbit coupling, which narrows the ground state's gap by 0.03 eV. Unless it is said below, a deep level stays put while those edges move, so its depth changes by that edge's shift.", "The level (+1/−1) takes more than one electron at once (negative U), and there the charge 0 lies 0.24 eV higher with its electron self-trapped (and its self-interaction taken out).", "At a charge of +1, it has 3 Sb at 2.02 to 2.93 Å, where S had 3 Sb at 2.46 to 2.83 Å, and lies 0.6 Å off the site. At a charge of −1, it has 2 Sb at 2.15 to 2.44 Å, where S had 3 Sb at 2.46 to 2.83 Å (of which 3 Sb are now 3.10 to 3.97 Å away), and lies 1.3 Å off the site.", "These energies put the crystal 25 meV per atom above its competing phases of other formulas, which is within the functional's error, so it is taken as level with them, which narrows the chemical potentials' range or fixes them.", "These further numbers aren't settled. The distortion that traps the electron costs 0.65 eV, so that its light would peak at 0.97 eV.", "With the Fermi level at the valence-band top, the formation energy is 1.05 eV at a charge of 0. By these runs that charge is never stable.", "F₂ is taken as no richer than at 1000 K and 1 bar, and all else is at 0 K. With the Fermi level less than 0.57 eV above the valence-band top its energy is below zero, so it would form until it had pushed the Fermi level back.", "The remaining notes are on the crystal's structure and ground state.", "Learned potentials relaxed some other structures of this formula and put them higher, and DFT didn't calculate them, so one may still be lower."]}, "run_times": {"this_property": ["Our DFT code, r²SCAN single point (24 atoms, 18 k-points): 16 s on 4 vCPUs (AMD EPYC).", "Our DFT code, r²SCAN single point (24 atoms, 72 k-points): 10 s on 16 vCPUs (AMD EPYC).", "Our DFT code, r²SCAN single point with band energies, 3 runs (24 atoms): from 12 s (42 k-points, bands at 4 k-points) to 15 s (18 k-points, bands at 26 k-points) on 16 vCPUs (AMD EPYC), summing to 42 s.", "Our DFT code, HSE06 single point with band energies (24 atoms, 30 k-points, bands at 4 k-points): 5.1 min on 32 vCPUs (AMD EPYC).", "Our DFT code, r²SCAN DFPT Γ-point phonons, permittivity and Born charges with their ground state (24 atoms, 42 k-points, further k-points of its own for the field's response): 3.6 min on 16 vCPUs (AMD EPYC).", "Our DFT code, r²SCAN DFPT Γ-point phonons with their ground state (24 atoms, 160 k-points): 11 min on 16 vCPUs (AMD EPYC).", "pydefect, finite-size charge corrections, 19 runs: 2 to 4 s each on 4 vCPUs (Intel Xeon), summing to 54 s.", "Its runs, timed or not, include those on the perfect crystal, and any on an element, but not those behind its hull of competing phases."]}}